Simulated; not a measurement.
{"formula": "Ti3O5(OH)2", "space_group": "C2/m", "property": "relaxed structure and ground state", "method": {"name": "BLYP", "program": "dft", "in_general": "The crystal is relaxed with density functional theory in a plane-wave PAW code, using BLYP, a GGA functional, with spin. DFT starts from a learned potential's guess (PET-MAD or PET-OMat) where that lies near the starting structure, and from the starting structure too where the guess goes far. A few collinear magnetic orders are tried wherever a moment survives, and the relaxation keeps the starting symmetry unless such an order lowers it. All this is at 0 K, for perfectly ordered crystals, without zero-point energy, spin–orbit coupling, a Hubbard U or long-range dispersion forces."}, "structure": {"cell": {"a": 16.703, "b": 3.778, "c": 9.674, "beta": 99.96}, "sites": [["Ti", "4i", 0.1279, 0, 0.3437], ["Ti", "4i", 0.1761, 0, 0.0075], ["Ti", "4i", 0.2277, 0, 0.7107], ["O", "4i", 0.0218, 0, 0.3467], ["O", "4i", 0.087, 0, 0.11], ["O", "4i", 0.137, 0, 0.8255], ["O", "4i", 0.1707, 0, 0.5402], ["O", "4i", 0.2414, 0, 0.2502], ["O", "4i", 0.2923, 0, 0.9591], ["O", "4i", 0.3425, 0, 0.6717], ["H", "4i", 0.0283, 0, 0.0937], ["H", "4i", 0.0351, 0, 0.7007]], "relaxed_in": "BLYP", "starting_structure": "a calculated one from the Materials Project", "before_relaxation": {"space_group": "C2/m", "cell": {"a": 16.74, "b": 3.778, "c": 9.507, "beta": 100.28}, "sites": [["Ti", "4i", 0.1271, 0, 0.3397], ["Ti", "4i", 0.1771, 0, 0.007], ["Ti", "4i", 0.2311, 0, 0.7113], ["O", "4i", 0.0217, 0, 0.3448], ["O", "4i", 0.0868, 0, 0.1059], ["O", "4i", 0.1393, 0, 0.8204], ["O", "4i", 0.1746, 0, 0.5368], ["O", "4i", 0.2386, 0, 0.2476], ["O", "4i", 0.2925, 0, 0.9601], ["O", "4i", 0.3452, 0, 0.6755], ["H", "4i", 0.0282, 0, 0.0948], ["H", "4i", 0.037, 0, 0.6942]]}}, "values": {"volume_Å3_per_atom": 12.53, "density_g_per_cm3": 2.85, "formation_energy_eV_per_atom": -2.577, "band_gap_eV": 3.02, "least_direct_gap_eV": 3.11, "magnetic_order": "none"}, "notes_on_the_results": {"notes": ["Relaxed Ti₃O₅(OH)₂: space group C2/m, 24 atoms in the primitive cell, 12.53 Å³ per atom, 2.85 g/cm³", "Neighbours: Ti1 has 6 O (4 at 1.78 to 1.96 and 2 at 2.24 to 2.25 Å) [TiO₆ octahedron, uneven bonds, angles 74 to 105°]. Ti2 has 6 O (5 at 1.77 to 2.07 and 1 at 2.41 Å) [TiO₆ octahedron, uneven bonds, angles 76 to 109°]. Ti3 has 6 O (1 at 1.76, 4 at 1.98 to 2.03 and 1 at 2.46 Å) [TiO₆ octahedron, uneven bonds, angles 73 to 105°]. O1 has 1 H at 0.98 Å and 1 Ti at 1.78 Å. O2 has 1 H at 0.97 Å and 2 Ti at 1.93 and 2.25 Å (Ti–O–Ti 113°). O3 has 2 Ti at 1.77 and 2.03 Å (111° apart). O4 has 2 Ti at 1.76 and 1.91 Å (169° apart). O5 has 4 Ti (2 at 1.98, 1 at 2.24 and 1 at 2.41 Å, the nearest two 146° apart). O6 has 4 Ti (2 at 1.97, 1 at 2.07 and 1 at 2.46 Å). O7 has 3 Ti (2 at 1.96 and 1 at 2.02 Å). H1 has 1 O at 0.97 Å, and faces 1 O at 2.51 Å (O–H···O 138°). H2 has 1 O at 0.98 Å, and faces 1 O at 1.91 Å (O–H···O 169°). The shortest Ti–Ti distance is 3.13 Å.", "The strongest bonds, judged by their lengths, form layers, and the shortest contact between those is H–H at 1.89 Å. Between atoms other than H it is O–O at 2.88 Å.", "DFT ends in this structure both from the starting structure and from a learned potential's guess.", "Formation energy: −2.577 eV per atom, from hcp Ti (space group P6_3/mmc), O₂ molecules and H₂ molecules.", "Magnetism: no moments survive from a start with parallel spins.", "Band gap (BLYP): 3.02 eV, indirect, from a point near k = (0.69, 0.35, −0.05) to Γ. The least direct gap is 3.11 eV, at the zone-boundary point k = (0, 0, 0.5). Here k is in the reciprocal axes of the conventional cell."]}, "run_times": {"this_calculation": ["BLYP single point, 2 runs (24 atoms, 36 k-points, spin-polarised): 11 s each on 4 vCPUs (AMD EPYC).", "BLYP relaxation, 2 runs (24 atoms): 7 s (144 k-points, 2 steps) and 9 s (36 k-points, 11 steps) on 16 vCPUs (AMD EPYC).", "BLYP relaxation, 2 runs (24 atoms, 24 k-points): 10 s (6 steps) and 16 s (7 steps) on 4 vCPUs (AMD EPYC).", "BLYP single point with band energies (24 atoms, 36 k-points, bands at 61 k-points): 6 s on 16 vCPUs (AMD EPYC).", "BLYP single point with band energies, 2 runs (24 atoms, 36 k-points): 8 s (bands at 18 k-points) and 8 s (bands at 15 k-points) on 4 vCPUs (AMD EPYC).", "Together these used 10 vCPU-minutes."]}}